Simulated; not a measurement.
{"formula": "C20H18O", "space_group": "P-1", "property": "effective masses", "method": {"name": "r²SCAN+rVV10 without spin–orbit coupling or phonons, as the bare bands' conductivity masses, averaged over each edge's carriers at 300 K", "program": "The DFT code and BoltzTraP2 26.3.1"}, "notes": ["A carrier's mass is the harmonic mean over directions.", "The distance to the next band is the least at one k-point, among the states within 0.1 eV of the edge.", "A density-of-states mass gives the effective density of states at 300 K, and can lie under the conductivity mass where a band isn't parabolic.", "Values are capped at 50 mₑ. A heavier mass is only rough, and the interpolation's noise can make it far too light.", "Coordinates of k are in the reciprocal axes of the conventional cell.", "The remaining notes are on the crystal's structure and ground state.", "In a crystal of molecules, the gap in r²SCAN+rVV10 was typically 35 to 45% narrower than by G₀W₀ in our tests."], "structure": {"cell": {"a": 7.838, "b": 9.518, "c": 9.821, "alpha": 109.35, "beta": 101.65, "gamma": 92.06}, "sites": [["C", "2i", 0.0106, 0.013, 0.2717], ["C", "2i", 0.0501, 0.7873, 0.5179], ["C", "2i", 0.0619, 0.1166, 0.4176], ["C", "2i", 0.0954, 0.6612, 0.139], ["C", "2i", 0.1007, 0.4092, 0.281], ["C", "2i", 0.1578, 0.9916, 0.8144], ["C", "2i", 0.162, 0.9305, 0.2398], ["C", "2i", 0.1646, 0.797, 0.1047], ["C", "2i", 0.2174, 0.7922, 0.6019], ["C", "2i", 0.2227, 0.0966, 0.971], ["C", "2i", 0.2485, 0.1051, 0.4818], ["C", "2i", 0.2481, 0.5892, 0.1859], ["C", "2i", 0.2682, 0.8916, 0.7473], ["C", "2i", 0.2569, 0.4769, 0.2494], ["C", "2i", 0.2974, 0.984, 0.3595], ["C", "2i", 0.35, 0.7648, 0.0845], ["C", "2i", 0.3959, 0.6501, 0.1567], ["C", "2i", 0.4301, 0.5067, 0.7417], ["C", "2i", 0.422, 0.4313, 0.2857], ["C", "2i", 0.4416, 0.3979, 0.8083], ["H", "2i", 0.0076, 0.7103, 0.4048], ["H", "2i", -0.021, 0.4207, 0.2113], ["H", "2i", 0.079, 0.8046, 0.0059], ["H", "2i", 0.1105, 0.2913, 0.2661], ["H", "2i", 0.0931, 0.4646, 0.3964], ["H", "2i", 0.1441, 0.0781, 0.045], ["H", "2i", 0.2196, 0.2136, 0.9786], ["H", "2i", 0.2618, 0.0768, 0.5828], ["H", "2i", 0.3088, 0.7189, 0.5535], ["H", "2i", 0.3038, 0.5447, 0.7109], ["H", "2i", 0.3312, 0.2118, 0.5147], ["H", "2i", 0.3571, 0.0803, 0.0144], ["H", "2i", 0.3498, 0.7174, 0.9665], ["H", "2i", 0.3261, 0.3528, 0.8313], ["H", "2i", 0.3989, 0.8925, 0.8112], ["H", "2i", 0.4246, 0.943, 0.3689], ["H", "2i", 0.4448, 0.8649, 0.132], ["H", "2i", 0.4341, 0.3448, 0.3355], ["O", "2i", 0.0582, 0.3724, 0.8675]], "relaxed_in": "r²SCAN+rVV10", "starting_structure": "a measured one from the Crystallography Open Database"}, "values": {"electron_mass_mₑ": 8.7, "electron_masses_by_direction_mₑ": {"at 7° from the normal to the bc plane": 3.8, "at 7° from [011]": 14, "at 10° from [01−1]": "over 50"}, "electron_density_of_states_mass_mₑ": 7.2, "effective_density_of_conduction_states_at_300_K_per_cm3": 4.8e+20, "conduction_bottom_at": "zone-boundary point k = (0.5, 0, −0.5)", "distance_to_the_next_conduction_band_eV": 0.22, "hole_mass_mₑ": 7.5, "hole_masses_by_direction_mₑ": {"at 7° from [10−1]": 4.5, "at 16° from [101]": 7.1, "at 6° from the normal to the ac plane": 27}, "hole_density_of_states_mass_mₑ": 5.2, "effective_density_of_valence_states_at_300_K_per_cm3": 3e+20, "valence_top_at": "Γ", "distance_to_the_next_valence_band_eV": 0.25}, "ground_state": {"method": "r²SCAN+rVV10", "program": "dft", "energy_above_hull_meV_per_atom": 147, "magnetic_order": "none"}, "notes_on_the_results": {"notes": ["Electrons, whose edge lies at the zone-boundary point k = (0.5, 0, −0.5): 3.76 mₑ at 7° from the normal to the bc plane, 14.1 at 7° from [011] and 110 at 10° from [01−1], with a harmonic mean of 8.68. Their density-of-states mass, with all bands and valleys, is 7.19 mₑ. At the edge's own wavevector, the next band lies 0.49 eV higher. Among the states within 0.1 eV of the edge, that vertical distance falls to about 0.22 eV."], "on_the_method": {"known_error": "We have no test on crystals of molecules or on bands as narrow as its electrons' and holes', whose masses depend strongly on the functional, and whose real carriers often hop as small polarons."}}, "run_times": {"this_property": ["r²SCAN+rVV10 single point with band energies, 4 runs (78 atoms, 18 k-points): from 34 s (bands at 50 k-points) to 2.0 min (bands at 320 k-points) on 16 vCPUs (Intel Xeon), summing to 4.9 min.", "BoltzTraP2, band interpolation and Boltzmann transport (78 atoms, 4 bands, 309 irreducible k-points): 3 s on 4 vCPUs (Intel Xeon).", "Together these used 79 vCPU-minutes."]}}